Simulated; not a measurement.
{"formula": "Sc12Co6Al", "space_group": "Im-3", "property": "relaxed structure and formation energy", "method": {"name": "r²SCAN", "program": "dft", "known_error": "On magnetic metals in our tests, it missed measured formation enthalpies by 0.08 eV per atom and volumes by 2% on average. Its competing phases and elements may have used any of our builds. Put on one zero, their energies agreed within 0.13 meV per atom in nine of ten, but about one magnetic run in fifty ended in another state."}, "notes": ["A learned potential took the relaxation's first steps, and DFT finished it. No distortion of lower symmetry was looked for, except any that an order of spins or orbitals brings, so the crystal may be unstable against one.", "The hull is built from a list of measured and predicted phases of these elements, in the same method. Most of those were relaxed by a learned potential and then loosely by DFT, which in a few left the potential's cell as it was.", "In our tests the cohesive energies of 22 transition metals missed by 0.4 eV per atom on average, and a compound carries its elements' errors in proportion.", "The states at the Fermi level are averaged over about 0.1 eV.", "The formation energy is relative to hcp Sc (ferromagnetic in r²SCAN, unlike the real metal; the moments lower that metal by about 40 meV per Sc atom), ferromagnetic fcc Co (lower in r²SCAN than its usual form) and fcc Al.", "Our list of phases has no other structure of this formula, so none was compared.", "r²SCAN puts the magnetic metals Cr, Fe and Co too low in energy beside many of their compounds, so one that has been made can seem unstable, most of all where that element is among its competing phases. In our tests, the formation energies of CoSb, Co₂P, Zr₂Co, HfCo₂, FeGe, FeSi and Cr₃Si lay about 0.1 to 0.2 eV per atom above measured ones, but those of Pt's alloys with Cr or Fe (CrPt₃, FePt, FePt₃ and Fe₃Pt) lay about as far below.", "r²SCAN can give a metal moments that are too large, or that the real one lacks, and can choose the wrong order."], "structure": {"cell": {"a": 8.96}, "sites": [["Sc", "24g", 0, 0.1942, 0.295], ["Co", "12e", 0.1198, 0, 0.5], ["Al", "2a", 0, 0, 0]], "relaxed_in": "r²SCAN", "before_relaxation": {"source": "a calculated one from the Alexandria database", "space_group": "Im-3", "cell": {"a": 8.951}, "sites": [["Sc", "24g", 0, 0.1962, 0.2946], ["Co", "12e", 0.1206, 0, 0.5], ["Al", "2a", 0, 0, 0]]}}, "values": {"formation_energy_eV_per_atom": -0.193, "energy_above_hull_meV_per_atom": 55, "cohesive_energy_eV_per_atom": 4.42, "band_gap_eV": 0.0, "states_at_fermi_level_per_eV_per_atom": 0.68, "unenhanced_sommerfeld_coefficient_mJ_per_K2_per_mol_of_atoms": 1.6, "density_g_per_cm3": 4.25, "volume_Å3_per_atom": 18.93, "magnetic_order": "ferrimagnetic", "kind_of_order_is_decided_in_this_method": true, "net_moment_μB_per_formula_unit": 0.91, "dimensions_of_bonding": 3, "is_polar": false, "nearest_neighbours_Å": {"Co–Co": 2.15, "Sc–Co": 2.48, "Sc–Al": 3.16}, "neighbours": {"Sc": "4 Co (1 at 2.48, 2 at 2.75 and 1 at 3.16 Å), 1 Al at 3.16 Å and 9 Sc (4 at 3.29, 4 at 3.30 and 1 at 3.48 Å)", "Co": "1 Co at 2.15 Å and 8 Sc (2 at 2.48, 4 at 2.75 and 2 at 3.16 Å)", "Al": "12 Sc at 3.16 Å [icosahedron]"}, "lowest_mixture_of_other_formulas": [{"formula": "ScCo", "space_group": "Pm-3m", "share_of_atoms": 0.632, "formation_energy_eV_per_atom": -0.295, "structure_is_from": "the Materials Project"}, {"formula": "Sc3Al", "space_group": "P6_3/mmc", "share_of_atoms": 0.21, "formation_energy_eV_per_atom": -0.295, "structure_is_from": "the Materials Project"}, {"formula": "Sc", "share_of_atoms": 0.158}], "energy_above_that_mixture_meV_per_atom": 55}, "notes_on_the_results": {"notes": ["The relaxed crystal is itself among the listed phases, one from Alexandria."]}, "run_times": {"relaxation_and_ground_state": ["The learned potential PET-OMat, first guess at the structure, which DFT may not use (19 atoms): 10 s on 4 vCPUs (AMD EPYC).", "r²SCAN single point, 11 runs: from 15 s (19 atoms, 5×5×5 k-mesh, light settings) to 6.4 min (38 atoms, 128 k-points, spin-polarised) on 4 vCPUs, summing to 20 min.", "r²SCAN relaxation (19 atoms, 5×5×5 k-mesh, spin-polarised, 5 steps): 49 s on 4 vCPUs (Intel Xeon Platinum 8488C).", "r²SCAN relaxation (38 atoms, 54 k-points, spin-polarised, 5 steps): 8 s on one H100 GPU.", "r²SCAN single point with band energies, 4 runs (19 atoms, 256 k-points, spin-polarised): from 69 s (bands at 19 k-points) to 3.6 min (bands at 59 k-points) on 4 vCPUs, summing to 10 min.", "Together these used 2.1 vCPU-hours and 8 s of an H100."]}}